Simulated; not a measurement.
{"formula": "C2H3CuN4", "space_group": "P2_1/c", "property": "relaxed structure and formation energy", "method": {"name": "r²SCAN+rVV10", "program": "dft", "known_error": "On molecular and organic crystals with hydrogen in our tests, none with a Hubbard U, it put 14 formation energies 0.1 eV per atom below their measured enthalpies, and made volumes 5% too small, on average. Its competing phases and elements may have used one too. Put on one zero, their energies agreed within 0.13 meV per atom in nine of ten, but about one magnetic run in fifty ended in another state."}, "notes": ["The hull is built from a list of measured and predicted phases of these elements, in the same method. Most of those were relaxed by a learned potential and then loosely by DFT, which in a few left the potential's cell as it was.", "In our tests the cohesive energies of 22 transition metals missed by 0.4 eV per atom on average, and a compound carries its elements' errors in proportion.", "The formation energy leaves out zero-point energy, which matters with so much hydrogen, and in our tests those of compounds rich in N–H bonds lay 0.06 to 0.19 eV per atom below their measured enthalpies.", "An organic compound can lie far above the hull and still keep, since its bonds change only over high barriers.", "The groups are judged by their atoms' distances, and leave out bonds to metals.", "A label such as C1 counts that element's sites, in the structure's order.", "The formation energy is relative to fcc Cu, graphite, N₂ molecules and H₂ molecules.", "Another structure of this formula may hold other molecules, as an isomer does, and then isn't a form of the same compound.", "The gap in r²SCAN+rVV10 is typically 20 to 30% too narrow, by our tests."], "values": {"formation_energy_eV_per_atom": -0.03, "energy_above_hull_meV_per_atom": 147, "cohesive_energy_eV_per_atom": 4.6, "band_gap_eV": 2.39, "gap_is_direct": false, "least_direct_gap_eV": 2.42, "density_g_per_cm3": 2.69, "volume_Å3_per_atom": 9.04, "magnetic_order": "none", "covalent_groups_of_non_metals_per_formula_unit": {"C2H3N4": 1}, "dimensions_of_bonding": 2, "is_polar": false, "nearest_neighbours_Å": {"N–H": 1.01, "C–H": 1.08, "C–N": 1.32, "Cu–N": 1.93}, "neighbours": {"Cu": "3 N (2 at 1.93 and 1 at 1.94 Å) [CuN₃ trigonal plane]", "C1": "1 H at 1.08 Å and 2 N at 1.32 and 1.35 Å (N–C–N 113°)", "C2": "3 N (1 at 1.33, 1 at 1.35 and 1 at 1.38 Å)", "N1 and N2": "1 C at 1.32 to 1.33 Å, 1 N at 1.39 Å (C–N–N 106°) and 1 Cu at 1.93 to 1.94 Å", "N3": "2 C at 1.35 Å (102° apart) and 1 Cu at 1.93 Å", "N4": "2 H at 1.01 and 1.02 Å (111° apart) and 1 C at 1.38 Å", "H1": "1 C at 1.08 Å", "H2": "1 N at 1.01 Å, facing 1 N at 2.82 Å (N–H···N 126°, beyond van der Waals contact)", "H3": "1 N at 1.02 Å, facing 1 N at 2.57 Å (N–H···N 177°)"}, "shortest_distances_of_other_pairs_Å": {"Cu–Cu": 3.43}, "lowest_mixture_of_other_formulas": [{"formula": "C3H6N6", "space_group": "P2_1/c", "share_of_atoms": 0.75, "formation_energy_eV_per_atom": -0.23}, {"formula": "N2", "space_group": "P4_2/mnm", "share_of_atoms": 0.1, "formation_energy_eV_per_atom": -0.047, "structure_is_from": "the Materials Project"}, {"formula": "Cu", "share_of_atoms": 0.1}, {"formula": "C", "share_of_atoms": 0.05}], "energy_above_that_mixture_meV_per_atom": 147}, "measured": ["Measured at an unlisted temperature: a = 3.632 Å, b = 10.284 Å, c = 10.481 Å and β = 97.38° (Chen et al., CrystEngComm, 2011; COD 7206018). The relaxed volume is 6.9% smaller. In the measured cell, the relaxed fractional coordinates put every atom but H within 0.05 Å of its measured place, and every H within 0.32 Å. A measured place of H is often rough, above all where it was found with X-rays, which hardly see H and put it too near the atom that it is bonded to.", "Measured: volume 9.71 Å³/atom (293 K, diffraction)."], "structure": {"cell": {"a": 3.427, "b": 10.279, "c": 10.35, "beta": 97.38}, "sites": [["Cu", "4e", 0.1331, 0.1153, 0.3918], ["C", "4e", 0.0484, 0.1209, 0.7762], ["C", "4e", 0.2535, 0.2462, 0.1451], ["N", "4e", 0.0335, 0.0582, 0.6642], ["N", "4e", 0.1651, 0.1457, 0.5772], ["N", "4e", 0.1814, 0.2445, 0.7701], ["N", "4e", 0.3865, 0.134, 0.0929], ["H", "4e", 0.0371, 0.5771, 0.6368], ["H", "4e", 0.472, 0.6529, 0.4853], ["H", "4e", 0.4399, 0.5819, 0.3387]], "relaxed_in": "r²SCAN+rVV10", "before_relaxation": {"source": "a measured one from the Crystallography Open Database", "space_group": "P2_1/c", "cell": {"a": 3.632, "b": 10.284, "c": 10.481, "beta": 97.38}, "sites": [["Cu", "4e", 0.1399, 0.1141, 0.393], ["C", "4e", 0.048, 0.1244, 0.7738], ["C", "4e", 0.257, 0.2467, 0.1456], ["N", "4e", 0.028, 0.0613, 0.6632], ["N", "4e", 0.164, 0.1475, 0.5781], ["N", "4e", 0.181, 0.2456, 0.7694], ["N", "4e", 0.392, 0.1343, 0.0949], ["H", "4e", 0.09, 0.589, 0.66], ["H", "4e", 0.45, 0.652, 0.46], ["H", "4e", 0.46, 0.599, 0.34]]}}, "notes_on_the_results": {"notes": ["DFT reaches this structure both by itself and after a learned potential has taken the relaxation's first steps. No distortion of lower symmetry was looked for, except any that an order of spins or orbitals brings, so the crystal may be unstable against one.", "Its volume ends 7% smaller than in the measured structure from which it began. The calculation leaves out thermal and zero-point expansion.", "The strongest bonds, judged by their lengths, form layers, and the shortest contact between those is H–H at 2.35 Å. Between atoms other than H it is N–N at 3.13 Å.", "Another structure of this formula, a measured one (COD 7206020) in space group P2_1/c too, lies 1 meV per atom above the crystal, which counts as a tie, and its volume is about 2% larger.", "The relaxed crystal is itself among the listed phases, and the Materials Project or the COD lists a sample in its space group.", "No moments survive from a start with parallel spins.", "The band gap is indirect, from the zone-boundary point k = (0.5, 0, 0) to a point near k = (0.49, 0, −0.61). At their nearest, the two edges' k-points lie 0.23 Å⁻¹ apart. The least direct gap lies at a point near k = (0.49, 0, 0.13). Here k is in the reciprocal axes of the conventional cell."]}, "run_times": {"relaxation_and_ground_state": ["The learned potential PET-MAD, first guess at the structure, which DFT may not use (40 atoms): 19 s on 4 vCPUs (Intel Xeon).", "r²SCAN+rVV10 single point, 2 runs (40 atoms, spin-polarised): 11 s (24 k-points) and 11 s (28 k-points) on 16 vCPUs (AMD EPYC).", "r²SCAN+rVV10 relaxation, 5 runs (40 atoms): from 8 s (28 k-points, 2 steps) to 20 s (20 k-points, 10 steps) on 16 vCPUs (AMD EPYC), summing to 83 s.", "r²SCAN+rVV10 single point with band energies, 3 runs (40 atoms, 28 k-points): from 10 s (bands at 31 k-points) to 19 s (bands at 72 k-points) on 16 vCPUs (AMD EPYC), summing to 42 s.", "Together these used 40 vCPU-minutes."]}}